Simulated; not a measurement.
{"material": "amorphous SiO₂/largely crystalline HfO₂ with an oxide layer of 75% Ba and 25% Ti", "family": "dipole layers between amorphous silica and largely crystalline hafnia", "design": {"dopant": "Ba", "codopant": "Ti", "share": 25}, "added_cations_1e14_per_cm2": {"Ba": 5.44, "Ti": 1.81}, "method": "Learned potentials made this structure. NEP89 quenched the two films, and PET-MAD relaxed them, and then, with every mass set to 25 u, melted the middle of the stack at 5000 K, held it at 3200 K for 4.5 ps, cooled it to 1400 K in 9 ps and then to 100 K, and relaxed it. r²SCAN at 500 eV (PAW, Γ point, dipole correction) then relaxed it for up to 12 steps, towards 0.12 eV/Å. Atoms tagged 0 stayed where the potentials put them, and those tagged 2 moved as one body. The undoped stacks' and crystalline oxides' values were calculated beforehand in the DFT code, with the same PAW files. A threshold shift is the vacuum step of a blank, which is the same stack with a layer of HfO₂, less this stack's.", "check_against_measurements": "This method missed its check: for six elements, differences between mean shifts were 0.32 V off, where 0.25 was allowed and predicting no change gives 0.44. That supports a large change's direction, and not its size. The other quantities are unchecked. No measured shift was compared for Ba. Measured with Ti alone, in other stacks: about +0.25 V for 1 nm of its oxide (Maeng et al., Applied Physics Letters 96, 082905, 2010).", "limits": "There is no silicon channel, gate metal or fixed charge, and the layer was put at the interface by hand. The potentials have no explicit long-range electrostatics. PET-MAD's energies favour large dipoles more than r²SCAN's do, so it probably exaggerates differences between layers. The slab's free faces can set its gap. The melt's height is fixed by an assumed volume for each oxide, which the added thickness mostly repeats.", "note": "This is one small glass. Its step scatters from glass to glass by 0.6 to 1.2 V, depending on the layer, so only the mean of many is a prediction. A state's shares are as the DFT code divides it among the atoms, and another division would give other shares.", "zero_of_the_shifts": "The blank only adds HfO₂ to HfO₂, which should shift nothing, yet its vacuum step lies 0.26 ± 0.05 V from that of the stack with no layer, for an unknown cause. So the zero of these shifts is unsure by about that much, and those from the blank were mostly more negative than the measured ones.", "threshold_shift_of_all_cells_V": {"mean": -1.033, "standard_error": 0.081, "cells": 127, "mean_from_the_stack_with_no_layer": -0.768}, "r2SCAN": {"vacuum_step_hafnia_less_silica_eV": -0.203, "slab_gap_eV": 3.923, "highest_filled_state_shares": {"O": 0.94, "Si": 0.01, "Hf": 0.02, "Ba": 0.02, "Ti": 0.02}, "lowest_empty_state_shares": {"O": 0.21, "Si": 0.0, "Hf": 0.04, "Ba": 0.01, "Ti": 0.73}, "threshold_shift_V": -0.564, "largest_force_left_eV_per_angstrom": 0.089, "dopants": {"Ba": {"effective_coordination_number": 5.8, "oxygen_bond_angstrom": 2.705, "share_of_its_oxygens_on_Si": 0.57, "share_of_its_oxygens_on_Hf": 0.39}, "Ti": {"effective_coordination_number": 4.23, "oxygen_bond_angstrom": 1.879, "share_of_its_oxygens_on_Si": 0.1, "share_of_its_oxygens_on_Hf": 0.6}}, "Si_O_Si_bridges": 43, "oxygens_on_one_Si": 10, "O_O_bonds": 0}, "structure_from_the_learned_potentials": {"cell_angstrom": [10.5, 10.5, 30.0], "elements": "O Si Si O O Si Si O O Si O O O O O O Si Si O O O O O Si O O O O O Si O O Si Si Si O O O O O Si O Si O O Si O Si O O O O O O Si Si Si O Si O Si O O O O O Si Si Si O O O O O Hf O O O O O Hf O Hf O Hf O O O O Hf O O O O O Hf O Hf Hf O Hf O O Hf Hf O O O O Hf O O Hf O O Hf Hf O Hf Hf O Hf Hf O O O Hf O O O O Hf O Hf O O Hf Hf O O O O O O O O Ba O Ba Ba O Ba O O O Ti O Ba O Ti O Ba", "tags": "100010010110110111110011000011111010011100101100100110011100101100100111222212212121221211222221122221211212112212211212111111212112211222111111111111111111111111", "positions_angstrom": [[2.249, 2.895, 13.387], [0.858, 0.258, 6.767], [0.683, 7.931, 6.42], [0.767, 7.976, 8.05], [10.412, 9.619, 12.663], [5.648, 7.048, 6.674], [1.409, 3.101, 6.832], [7.155, 9.145, 14.64], [6.904, 7.275, 5.622], [2.838, 1.973, 12.189], [1.824, 9.283, 14.372], [8.52, 2.298, 8.295], [5.657, 8.832, 12.343], [2.124, 0.523, 12.282], [2.857, 6.079, 8.139], [0.612, 1.125, 14.36], [6.014, 9.768, 13.716], [6.083, 1.828, 12.061], [9.695, 7.382, 11.286], [1.955, 8.191, 10.012], [10.346, 3.455, 6.574], [1.143, 9.414, 5.886], [0.555, 3.652, 15.389], [9.614, 9.016, 11.436], [4.306, 6.373, 6.018], [8.108, 4.556, 7.073], [7.948, 8.412, 7.706], [8.141, 2.042, 5.822], [8.064, 9.379, 11.551], [7.602, 2.517, 9.664], [8.731, 4.992, 11.697], [4.642, 9.872, 14.517], [2.836, 7.236, 17.241], [8.178, 8.204, 6.086], [6.704, 8.599, 11.145], [1.36, 10.481, 8.29], [1.685, 6.778, 5.892], [2.575, 2.755, 10.779], [6.314, 9.242, 9.707], [2.572, 6.536, 15.845], [8.206, 0.493, 6.375], [6.148, 6.028, 7.822], [9.558, 3.595, 11.546], [6.993, 0.261, 7.47], [10.162, 3.148, 12.938], [1.136, 10.354, 13.449], [1.627, 2.932, 8.42], [8.802, 3.104, 6.898], [10.17, 9.636, 10.044], [5.395, 8.51, 7.403], [6.852, 3.969, 9.324], [8.637, 2.453, 10.892], [4.094, 6.905, 10.492], [9.749, 0.4, 6.89], [2.838, 5.842, 6.545], [1.638, 3.72, 9.875], [8.544, 6.338, 10.835], [7.063, 6.992, 11.104], [6.639, 9.308, 8.139], [1.596, 1.596, 6.199], [0.749, 2.766, 14.125], [2.412, 4.269, 6.26], [3.126, 6.268, 18.583], [6.372, 1.694, 10.401], [9.667, 7.594, 5.896], [8.064, 9.692, 5.38], [2.752, 6.728, 9.677], [0.899, 9.18, 9.141], [7.376, 5.182, 8.391], [8.501, 5.983, 9.247], [0.127, 3.795, 10.368], [2.139, 5.247, 10.242], [4.582, 6.578, 22.808], [4.252, 8.327, 24.619], [3.103, 10.078, 24.193], [7.061, 4.828, 24.573], [8.421, 4.839, 20.454], [9.505, 8.33, 24.616], [7.103, 10.081, 22.613], [6.108, 3.192, 19.013], [0.44, 1.328, 23.087], [0.754, 8.382, 20.857], [5.696, 4.827, 23.094], [6.35, 9.68, 18.819], [3.106, 3.077, 24.191], [1.808, 4.833, 24.569], [3.734, 10.257, 19.088], [7.109, 6.572, 22.611], [7.934, 5.411, 14.758], [7.514, 9.932, 20.4], [4.579, 3.078, 22.8], [4.578, 10.08, 22.808], [9.831, 6.581, 22.803], [1.807, 1.328, 24.559], [9.504, 4.833, 24.619], [10.227, 8.506, 18.642], [0.921, 10.39, 18.893], [8.359, 6.578, 24.196], [5.694, 1.33, 23.098], [9.502, 1.324, 24.615], [8.358, 3.079, 24.201], [8.616, 2.776, 18.739], [1.854, 3.082, 22.607], [2.174, 3.139, 20.503], [4.702, 4.85, 19.183], [7.11, 3.078, 22.615], [3.591, 3.099, 18.949], [9.83, 3.082, 22.811], [8.532, 8.07, 20.114], [10.037, 1.336, 19.434], [9.824, 10.078, 22.798], [7.063, 8.328, 24.565], [7.192, 3.815, 17.334], [1.854, 10.075, 22.606], [1.858, 6.577, 22.606], [7.357, 2.94, 20.554], [7.257, 6.585, 20.574], [4.248, 1.332, 24.619], [4.791, 8.479, 19.226], [3.106, 6.577, 24.194], [3.212, 1.413, 20.76], [2.197, 10.107, 20.485], [1.896, 6.59, 20.417], [0.314, 6.441, 18.997], [0.665, 4.812, 20.953], [9.212, 8.123, 17.076], [0.445, 4.832, 23.092], [5.327, 5.274, 13.852], [1.811, 8.33, 24.563], [0.714, 3.055, 19.002], [3.251, 8.219, 20.537], [8.358, 10.077, 24.195], [7.06, 1.332, 24.574], [9.924, 4.649, 19.147], [6.066, 8.377, 21.022], [4.251, 4.824, 24.614], [0.444, 8.331, 23.088], [5.692, 8.329, 23.095], [8.685, 5.144, 17.581], [5.99, 1.291, 20.761], [5.919, 4.802, 20.959], [8.546, 1.279, 20.849], [5.893, 6.679, 19.124], [0.731, 1.338, 21.027], [3.197, 4.94, 20.674], [6.572, 0.656, 13.022], [10.419, 6.109, 15.646], [6.987, 2.923, 15.606], [4.892, 4.762, 11.31], [3.554, 7.578, 13.658], [5.095, 1.268, 17.532], [2.925, 0.06, 16.454], [4.232, 8.152, 17.253], [4.454, 1.933, 12.203], [5.631, 4.96, 17.277], [6.732, 4.264, 14.222], [8.909, 10.266, 18.828], [7.36, 0.303, 16.586], [1.614, 8.236, 17.665], [4.672, 1.519, 19.206], [6.694, 3.232, 12.574], [6.843, 7.195, 16.36]]}, "structure_after_r2SCAN": {"cell_angstrom": [10.5, 10.5, 30.0], "elements": "O Si Si O O Si Si O O Si O O O O O O Si Si O O O O O Si O O O O O Si O O Si Si Si O O O O O Si O Si O O Si O Si O O O O O O Si Si Si O Si O Si O O O O O Si Si Si O O O O O Hf O O O O O Hf O Hf O Hf O O O O Hf O O O O O Hf O Hf Hf O Hf O O Hf Hf O O O O Hf O O Hf O O Hf Hf O Hf Hf O Hf Hf O O O Hf O O O O Hf O Hf O O Hf Hf O O O O O O O O Ba O Ba Ba O Ba O O O Ti O Ba O Ti O Ba", "tags": "100010010110110111110011000011111010011100101100100110011100101100100111222212212121221211222221122221211212112212211212111111212112211222111111111111111111111111", "positions_angstrom": [[2.322, 2.82, 13.432], [0.858, 0.258, 6.767], [0.683, 7.931, 6.42], [0.767, 7.976, 8.05], [10.288, 9.695, 12.646], [5.648, 7.048, 6.674], [1.409, 3.101, 6.832], [7.011, 9.195, 14.569], [6.904, 7.275, 5.622], [2.796, 1.931, 12.161], [1.713, 9.245, 14.306], [8.52, 2.298, 8.295], [5.587, 8.861, 12.274], [2.039, 0.505, 12.235], [2.857, 6.079, 8.139], [0.561, 1.151, 14.327], [5.9, 9.83, 13.627], [6.036, 1.824, 11.967], [9.659, 7.407, 11.293], [1.945, 8.196, 10.013], [10.346, 3.455, 6.574], [1.143, 9.414, 5.886], [0.526, 3.721, 15.29], [9.557, 9.046, 11.408], [4.306, 6.373, 6.018], [8.108, 4.556, 7.073], [7.948, 8.412, 7.706], [8.141, 2.042, 5.822], [8.008, 9.392, 11.484], [7.605, 2.518, 9.655], [8.726, 5.007, 11.707], [4.489, 9.999, 14.319], [2.909, 7.328, 17.054], [8.178, 8.204, 6.086], [6.655, 8.593, 11.116], [1.36, 10.481, 8.29], [1.685, 6.778, 5.892], [2.427, 2.78, 10.816], [6.266, 9.234, 9.683], [2.589, 6.588, 15.688], [8.206, 0.493, 6.375], [6.148, 6.028, 7.822], [9.569, 3.63, 11.481], [6.993, 0.261, 7.47], [10.309, 3.162, 12.79], [1.053, 10.359, 13.421], [1.627, 2.932, 8.42], [8.802, 3.104, 6.898], [10.157, 9.637, 10.023], [5.395, 8.51, 7.403], [6.852, 3.969, 9.324], [8.633, 2.468, 10.89], [4.093, 6.921, 10.461], [9.749, 0.4, 6.89], [2.838, 5.842, 6.545], [1.575, 3.752, 9.856], [8.514, 6.35, 10.845], [7.031, 6.993, 11.102], [6.639, 9.308, 8.139], [1.596, 1.596, 6.199], [0.778, 2.784, 14.079], [2.412, 4.269, 6.26], [3.21, 6.357, 18.376], [6.384, 1.658, 10.328], [9.667, 7.594, 5.896], [8.064, 9.692, 5.38], [2.741, 6.74, 9.669], [0.899, 9.18, 9.141], [7.376, 5.182, 8.391], [8.483, 5.996, 9.255], [0.033, 3.899, 10.221], [2.114, 5.266, 10.238], [4.682, 6.695, 22.58], [4.352, 8.444, 24.39], [3.203, 10.195, 23.965], [7.16, 4.945, 24.344], [8.514, 4.959, 20.232], [9.605, 8.448, 24.388], [7.203, 10.198, 22.385], [6.199, 3.305, 18.779], [0.539, 1.445, 22.858], [0.847, 8.511, 20.62], [5.796, 4.944, 22.866], [6.452, 9.768, 18.583], [3.206, 3.194, 23.962], [1.908, 4.95, 24.341], [3.828, 10.351, 18.894], [7.209, 6.689, 22.383], [7.854, 5.438, 14.644], [7.598, 10.052, 20.176], [4.679, 3.195, 22.572], [4.678, 10.198, 22.58], [9.93, 6.698, 22.575], [1.907, 1.445, 24.331], [9.604, 4.95, 24.391], [10.318, 8.635, 18.446], [1.015, 10.526, 18.661], [8.459, 6.695, 23.968], [5.794, 1.447, 22.869], [9.602, 1.441, 24.386], [8.457, 3.196, 23.973], [8.696, 2.897, 18.506], [1.954, 3.199, 22.378], [2.267, 3.262, 20.277], [4.794, 4.955, 18.954], [7.209, 3.196, 22.386], [3.672, 3.224, 18.72], [9.93, 3.199, 22.582], [8.619, 8.175, 19.887], [10.129, 1.466, 19.216], [9.924, 10.195, 22.57], [7.163, 8.445, 24.336], [7.306, 3.926, 17.117], [1.954, 10.192, 22.377], [1.958, 6.695, 22.378], [7.449, 3.061, 20.329], [7.343, 6.694, 20.355], [4.348, 1.45, 24.39], [4.877, 8.591, 19.019], [3.206, 6.694, 23.966], [3.314, 1.535, 20.519], [2.282, 10.219, 20.263], [1.996, 6.702, 20.2], [0.394, 6.563, 18.784], [0.762, 4.927, 20.722], [9.331, 8.272, 16.854], [0.545, 4.949, 22.863], [5.218, 5.284, 13.671], [1.91, 8.447, 24.335], [0.799, 3.179, 18.788], [3.345, 8.319, 20.331], [8.457, 10.194, 23.967], [7.16, 1.449, 24.345], [10.02, 4.779, 18.933], [6.155, 8.493, 20.789], [4.35, 4.941, 24.385], [0.543, 8.449, 22.86], [5.792, 8.446, 22.866], [8.768, 5.293, 17.383], [6.095, 1.393, 20.522], [6.018, 4.914, 20.724], [8.645, 1.415, 20.633], [5.981, 6.786, 18.897], [0.833, 1.449, 20.797], [3.299, 5.053, 20.462], [6.544, 0.682, 12.946], [10.456, 6.274, 15.471], [7.001, 2.947, 15.446], [4.803, 4.72, 11.226], [3.508, 7.591, 13.529], [5.156, 1.349, 17.323], [2.947, 0.15, 16.328], [4.306, 8.235, 17.034], [4.401, 1.864, 12.028], [5.721, 5.044, 17.033], [6.637, 4.308, 14.116], [9.002, 10.381, 18.636], [7.5, 0.412, 16.393], [1.72, 8.346, 17.504], [4.755, 1.64, 18.994], [6.598, 3.248, 12.464], [6.912, 7.297, 16.29]]}, "run_times": ["melt and quench of 2 cells with the learned potential PET-MAD, 64 runs (162 atoms): 2,388 to 5,431 s each on 4 vCPUs (AMD EPYC, Intel Xeon).", "r²SCAN relaxation, 127 runs (162 atoms): 102 to 823 s each on 16 vCPUs (AMD EPYC, Intel Xeon).", "HSE06 single point, 4 runs (162 atoms): 502 to 1,070 s each on 16 vCPUs (AMD EPYC, Intel Xeon)."]}